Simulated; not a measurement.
{"formula": "TmAu", "space_group": "Pm-3m", "property": "relaxed structure and ground state", "method": {"name": "PBEsol", "program": "VASP 6.6.1", "in_general": "The crystal is relaxed with density functional theory in VASP, a plane-wave PAW code, using PBEsol, a GGA functional, with spin. DFT starts from a learned potential's guess (PET-MAD or PET-OMat) where that lies near the starting structure, and from the starting structure too where the guess goes far. A few collinear magnetic orders are tried wherever a moment survives, and the relaxation keeps the starting symmetry unless such an order lowers it. All this is at 0 K, for perfectly ordered crystals, without zero-point energy, spin–orbit coupling, a Hubbard U or long-range dispersion forces. VASP gives the energies, forces and stresses, and our own optimiser moves the atoms and the cell, with the stress corrected for the finite cutoff.", "caveats": ["Holding 4f in the core can leave false steps in formation energy against La and Lu, which keep it in the valence. We haven't measured them in PBEsol. A frozen 4f shell overstates the lanthanides' contraction. In our r²SCAN tests against measured cells, insulators' volumes were typically 2% too large with Pr or Nd and 1 to 2% too small with Dy to Tm, against 0.5% too large with Y, La or Lu.", "Our PAW files hold the 4f electrons of Tm in the core, as those of a trivalent ion, so its 4f moments and levels are left out unless a method treats that shell by name."]}, "notes": ["Tm is calculated as trivalent, with its 4f electrons held in the core, so their moment and levels are left out.", "Holding 4f in the core can leave false steps in formation energy against La and Lu, which keep it in the valence. We haven't measured them in PBEsol. A frozen 4f shell overstates the lanthanides' contraction. In our r²SCAN tests against measured cells, insulators' volumes were typically 2% too large with Pr or Nd and 1 to 2% too small with Dy to Tm, against 0.5% too large with Y, La or Lu."], "structure": {"cell": {"a": 3.496}, "sites": [["Tm", "1a", 0, 0, 0], ["Au", "1b", 0.5, 0.5, 0.5]], "relaxed_in": "PBEsol", "starting_structure": "a measured one from the Crystallography Open Database", "before_relaxation": {"space_group": "Pm-3m", "cell": {"a": 3.52}, "sites": [["Tm", "1a", 0, 0, 0], ["Au", "1b", 0.5, 0.5, 0.5]]}}, "values": {"volume_Å3_per_atom": 21.36, "density_g_per_cm3": 14.23, "formation_energy_eV_per_atom": -0.905, "band_gap_eV": 0.0, "magnetic_order_without_4f_moments": "none"}, "measured": ["Measured at an unlisted temperature: a = 3.520 Å (McMasters et al., Journal of the Less Common Metals, 1971; COD 1510316). The relaxed volume is 2.0% smaller."], "notes_on_the_results": {"notes": ["Relaxed TmAu: space group Pm-3m, 2 atoms in the primitive cell, 21.36 Å³ per atom, 14.23 g/cm³", "Neighbours: Tm has 8 Au at 3.03 Å and 6 Tm at 3.50 Å. Au has 8 Tm at 3.03 Å and 6 Au at 3.50 Å.", "Formation energy: −0.905 eV per atom, from hcp Tm (space group P6_3/mmc) and fcc Au (space group Fm-3m).", "Magnetism: no moments. No lower state came from starting with parallel or opposed spins. Tm's 4f moment is left out, since its 4f electrons are held in the core.", "Band gap (PBEsol): none, so it is a metal. The density of states at the Fermi level, averaged over about 0.1 eV, is 0.46 per eV per atom."]}, "run_times": {"this_calculation": ["VASP, PBEsol single point, 7 runs (light settings): from 8 s (2 atoms, 11×11×11 k-mesh) to 33 s (4 atoms, 512 k-points, spin-polarised) on 16 vCPUs, summing to 2.2 min.", "The learned potential PET-OMat, finite-difference Hessian to precondition DFT's relaxation, 2 runs (2 atoms): 7 s each on 4 vCPUs (Intel Xeon).", "VASP, PBEsol relaxation, 2 runs (2 atoms, 3 steps): 21 s (11×11×11 k-mesh) and 28 s (2,916 k-points) on 16 vCPUs (AMD EPYC).", "VASP, PBEsol single point with band energies (2 atoms, 11×11×11 k-mesh, bands at 118 k-points): 20 s on 16 vCPUs (AMD EPYC).", "Together these used 54 vCPU-minutes."]}}